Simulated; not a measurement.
{"material": "amorphous Y₀.₈Zr₀.₂O₁.₆ on GaN", "family": "amorphous insulators on GaN and silicon carbide", "design": {"channel": "GaN", "host": "Y", "guest": "Zr", "share": 0.2, "nitrogen": 0}, "what": "one cell of amorphous Y₀.₈Zr₀.₂O₁.₆", "formula": "Y32Zr8O64", "method": "Quenched from the melt with the learned potential PET-MAD, which also gave the vibrations, and relaxed with its cell in r²SCAN (our DFT code). The gap with vibrations is from one snapshot, so its difference from the gap at rest is noisy. A gap is at Γ. It passes over one filled level for every 20 anions, and up to as many empty ones that are spread over fewer than ten atoms. The optical permittivity is from r²SCAN in VASP.", "check_against_measurements": {"summary": "Barriers for holes were compared with 18 photoemission values from three groups, mostly of simple oxides on GaN. A change of insulator within one group's values was 0.63 eV off, against 1.03 eV for predicting no change, but among the metal oxides alone it was hardly better than predicting no change. Barriers for electrons failed the same check (1.6 eV off, no better than no change), and oxynitrides, the interface's own dipole and the other properties are unchecked.", "properties": {"barrier for holes": {"bar": "missed, with an error in a change of 0.63 eV, where 0.5 was allowed and predicting no change gives 1.03", "least_change_taken_as_resolved": "0.65 eV"}}, "failed": {"barrier for electrons": "an error in a change of 1.63 eV, against a bar of 0.50 and 1.60 for predicting no change"}}, "known_limit": "Against 12 measured cases on GaN and SiC, ten of this method's conduction edges were within about 0.8 eV, as often high as low. MgO's was about 3 eV too low, and that of an oxide of Al and Ti 1.5 eV too high. So a change in the barrier for electrons between insulators was no better than predicting none.", "caveats": ["By our own rule, a cell is partly crystallised if its cations' strongest Bragg peak is over half a perfect crystal's. Glassy ones have 0.15 to 0.4 of it, and some lie between.", "The hybrid's gaps of these glasses can miss those of real films by about 2 eV either way. Silica's is 9.9 eV against a measured 8.9 (Afanas'ev and Stesmans, 2000), and MgO's barriers on GaN are 2.3 eV for holes and 0.1 for electrons, against a measured 1.2 and 2.8 (Supardan and colleagues, 2019)."], "quench_ps": 14.1, "partly_crystallised": false, "density_g_cm3": 4.928, "optical_permittivity_zz": 3.832, "gap_ev": {"r2scan": 4.046, "hse06": 5.035, "dielectric_dependent_pbe0": 5.867, "dielectric_dependent_pbe0_with_vibrations": 5.492}, "cations": {"Y": {"anions_around": 6.062, "median_bond_angstrom": 2.272}, "Zr": {"anions_around": 6.0, "median_bond_angstrom": 2.106}}, "largest_force_left_ev_angstrom": 0.048, "structure_from_learned_potential": {"lattice_angstrom": [[11.618, 0.0, 0.0], [0.0, 11.618, 0.0], [0.0, 0.0, 11.618]], "sites_fractional": [["Y", 0.2073, 0.0087, 0.1363], ["O", 0.8926, 0.6373, 0.2901], ["O", 0.5521, 0.9951, 0.3896], ["Y", 0.718, 0.9348, 0.8613], ["Zr", 0.9936, 0.5524, 0.4046], ["O", 0.8332, 0.4503, 0.4386], ["O", 0.2577, 0.8425, 0.0772], ["Zr", 0.0748, 0.4001, 0.8946], ["O", 0.4514, 0.2937, 0.1339], ["O", 0.1187, 0.5602, 0.8385], ["O", 0.3221, 0.0343, 0.5653], ["Zr", 0.3276, 0.393, 0.7191], ["O", 0.4102, 0.5396, 0.4495], ["O", 0.3292, 0.7088, 0.9055], ["Y", 0.8576, 0.302, 0.31], ["Y", 0.4863, 0.1472, 0.6275], ["Zr", 0.1929, 0.9245, 0.6502], ["O", 0.7783, 0.8907, 0.0398], ["Y", 0.3912, 0.8797, 0.9482], ["Y", 0.2047, 0.7179, 0.2255], ["O", 0.3247, 0.0479, 0.2922], ["Y", 0.1473, 0.742, 0.9262], ["Y", 0.5109, 0.1435, 0.2767], ["O", 0.3634, 0.0605, 0.0084], ["O", 0.117, 0.0729, 0.7326], ["O", 0.6564, 0.2687, 0.3003], ["O", 0.4198, 0.4468, 0.8557], ["Y", 0.2403, 0.4515, 0.4509], ["O", 0.8167, 0.9893, 0.5152], ["O", 0.7562, 0.3097, 0.757], ["O", 0.5341, 0.7565, 0.5253], ["O", 0.0699, 0.6702, 0.0941], ["Y", 0.263, 0.1733, 0.4238], ["Y", 0.4691, 0.6215, 0.2752], ["O", 0.1552, 0.6006, 0.3723], ["Zr", 0.391, 0.665, 0.5724], ["O", 0.477, 0.356, 0.6368], ["O", 0.6716, 0.5183, 0.5868], ["Y", 0.6229, 0.4003, 0.1485], ["Y", 0.2807, 0.3891, 0.1486], ["O", 0.5988, 0.085, 0.1145], ["Y", 0.6941, 0.8813, 0.4061], ["Y", 0.7325, 0.6063, 0.3929], ["Y", 0.4815, 0.6151, 0.9135], ["Zr", 0.6501, 0.6767, 0.6574], ["O", 0.0823, 0.8995, 0.2455], ["Y", 0.6682, 0.7474, 0.1012], ["O", 0.4498, 0.224, 0.44], ["O", 0.3618, 0.7683, 0.315], ["Y", 0.2575, 0.1233, 0.8581], ["Y", 0.3899, 0.9109, 0.4235], ["Y", 0.8174, 0.2945, 0.9368], ["Y", 0.5725, 0.3634, 0.4608], ["O", 0.9145, 0.4619, 0.9446], ["O", 0.9062, 0.1335, 0.2594], ["O", 0.8265, 0.6588, 0.0591], ["O", 0.6297, 0.3292, 0.9621], ["O", 0.8101, 0.372, 0.1372], ["O", 0.6326, 0.7373, 0.2862], ["O", 0.9879, 0.6774, 0.5372], ["O", 0.2612, 0.5425, 0.6375], ["O", 0.918, 0.5561, 0.7219], ["O", 0.6535, 0.2144, 0.5588], ["O", 0.0881, 0.776, 0.7309], ["O", 0.1176, 0.4031, 0.0554], ["O", 0.8953, 0.232, 0.5813], ["O", 0.3171, 0.563, 0.1824], ["Y", 0.9527, 0.5143, 0.1285], ["O", 0.0558, 0.9224, 0.5442], ["O", 0.9817, 0.2633, 0.8316], ["Zr", 0.0787, 0.604, 0.6669], ["Zr", 0.7751, 0.1158, 0.633], ["O", 0.8631, 0.9952, 0.7491], ["O", 0.7645, 0.7721, 0.7625], ["O", 0.2499, 0.3008, 0.5762], ["O", 0.4846, 0.6472, 0.7142], ["O", 0.5681, 0.8075, 0.9443], ["O", 0.2816, 0.9353, 0.8071], ["O", 0.8234, 0.1094, 0.9678], ["O", 0.2543, 0.3279, 0.3155], ["O", 0.2022, 0.3099, 0.8044], ["O", 0.0852, 0.1463, 0.4587], ["Y", 0.847, 0.4122, 0.6224], ["Y", 0.7793, 0.0517, 0.144], ["O", 0.7589, 0.7441, 0.5281], ["O", 0.559, 0.5852, 0.0923], ["O", 0.6625, 0.5675, 0.8238], ["O", 0.4266, 0.2032, 0.8032], ["Y", 0.5951, 0.3939, 0.781], ["O", 0.629, 0.0488, 0.729], ["Y", 0.505, 0.1863, 0.9872], ["Y", 0.9087, 0.8374, 0.6246], ["Y", 0.8307, 0.6195, 0.8748], ["Y", 0.9411, 0.8125, 0.1328], ["O", 0.8255, 0.9091, 0.2725], ["O", 0.0189, 0.8814, 0.9725], ["O", 0.1322, 0.1135, 0.9982], ["O", 0.6043, 0.4931, 0.3191], ["Y", 0.9799, 0.0056, 0.3815], ["O", 0.0522, 0.4513, 0.557], ["O", 0.0054, 0.4227, 0.2859], ["Y", 0.0762, 0.2284, 0.6311], ["Y", 0.9897, 0.0523, 0.8894], ["O", 0.2883, 0.7999, 0.5618]]}, "structure_after_r2scan": {"lattice_angstrom": [[11.922, -0.046, -0.195], [-0.046, 11.493, 0.193], [-0.195, 0.193, 11.316]], "sites_fractional": [["Y", 0.2079, 0.0084, 0.141], ["O", 0.9005, 0.6376, 0.2881], ["O", 0.551, 0.9983, 0.3921], ["Y", 0.7134, 0.9341, 0.8543], ["Zr", 0.9956, 0.5464, 0.4118], ["O", 0.8387, 0.4575, 0.4478], ["O", 0.2624, 0.8406, 0.0898], ["Zr", 0.0719, 0.4088, 0.8852], ["O", 0.4531, 0.3001, 0.1289], ["O", 0.1332, 0.5671, 0.8417], ["O", 0.3231, 0.0307, 0.5698], ["Zr", 0.3332, 0.3808, 0.7227], ["O", 0.4191, 0.5265, 0.4458], ["O", 0.3338, 0.71, 0.9167], ["Y", 0.852, 0.2981, 0.3278], ["Y", 0.4856, 0.1481, 0.6251], ["Zr", 0.188, 0.9207, 0.6532], ["O", 0.7771, 0.8895, 0.0364], ["Y", 0.3922, 0.8829, 0.9588], ["Y", 0.2051, 0.7167, 0.2394], ["O", 0.326, 0.0412, 0.2961], ["Y", 0.1532, 0.7454, 0.932], ["Y", 0.5071, 0.1471, 0.2729], ["O", 0.3597, 0.0658, 0.0145], ["O", 0.1109, 0.0744, 0.7293], ["O", 0.6512, 0.2716, 0.3001], ["O", 0.4289, 0.4355, 0.862], ["Y", 0.249, 0.4455, 0.4389], ["O", 0.8148, 0.9908, 0.5115], ["O", 0.7486, 0.3053, 0.7502], ["O", 0.5311, 0.7694, 0.5359], ["O", 0.0734, 0.6674, 0.1029], ["Y", 0.2615, 0.1674, 0.4223], ["Y", 0.4726, 0.6216, 0.273], ["O", 0.1554, 0.6, 0.3883], ["Zr", 0.388, 0.6606, 0.5591], ["O", 0.48, 0.3519, 0.637], ["O", 0.6755, 0.5184, 0.5932], ["Y", 0.6275, 0.4014, 0.1457], ["Y", 0.2839, 0.3925, 0.135], ["O", 0.5973, 0.0895, 0.1079], ["Y", 0.692, 0.8865, 0.402], ["Y", 0.7428, 0.6097, 0.3885], ["Y", 0.4796, 0.6159, 0.9058], ["Zr", 0.6472, 0.6787, 0.6549], ["O", 0.0816, 0.9004, 0.2459], ["Y", 0.6701, 0.7422, 0.0928], ["O", 0.4438, 0.2275, 0.4343], ["O", 0.3619, 0.7487, 0.354], ["Y", 0.2479, 0.1219, 0.8589], ["Y", 0.3966, 0.9109, 0.4372], ["Y", 0.8174, 0.2972, 0.9351], ["Y", 0.5681, 0.3678, 0.4588], ["O", 0.9158, 0.4622, 0.9452], ["O", 0.8918, 0.1351, 0.2614], ["O", 0.8271, 0.6547, 0.0613], ["O", 0.6363, 0.3285, 0.9579], ["O", 0.81, 0.3744, 0.1438], ["O", 0.6297, 0.7432, 0.28], ["O", 0.9867, 0.6785, 0.5364], ["O", 0.2679, 0.537, 0.6327], ["O", 0.9356, 0.562, 0.7301], ["O", 0.6481, 0.2113, 0.5481], ["O", 0.0884, 0.7796, 0.7337], ["O", 0.1149, 0.3999, 0.0532], ["O", 0.8884, 0.2348, 0.5587], ["O", 0.3122, 0.5623, 0.1951], ["Y", 0.9573, 0.506, 0.1318], ["O", 0.0524, 0.9212, 0.5429], ["O", 0.9729, 0.2903, 0.796], ["Zr", 0.0914, 0.6099, 0.6646], ["Zr", 0.7715, 0.1214, 0.6252], ["O", 0.8578, 0.9986, 0.7463], ["O", 0.7645, 0.7771, 0.7572], ["O", 0.2508, 0.2953, 0.5743], ["O", 0.487, 0.6227, 0.7039], ["O", 0.5647, 0.811, 0.9363], ["O", 0.265, 0.9289, 0.8229], ["O", 0.8365, 0.1136, 0.9689], ["O", 0.2524, 0.3212, 0.3015], ["O", 0.202, 0.3138, 0.8134], ["O", 0.0852, 0.1483, 0.4492], ["Y", 0.8598, 0.4109, 0.6376], ["Y", 0.7747, 0.0517, 0.1396], ["O", 0.7562, 0.7444, 0.5234], ["O", 0.5534, 0.5858, 0.0892], ["O", 0.67, 0.5787, 0.8306], ["O", 0.4092, 0.1992, 0.7956], ["Y", 0.6018, 0.4106, 0.7715], ["O", 0.6263, 0.0535, 0.7282], ["Y", 0.4985, 0.1978, 0.9789], ["Y", 0.9059, 0.8376, 0.623], ["Y", 0.8404, 0.6288, 0.8741], ["Y", 0.9395, 0.8049, 0.1388], ["O", 0.8285, 0.9045, 0.2727], ["O", 0.0115, 0.8696, 0.9674], ["O", 0.1254, 0.1095, 0.9975], ["O", 0.6111, 0.4996, 0.317], ["Y", 0.9777, 0.0052, 0.3774], ["O", 0.0539, 0.4462, 0.5702], ["O", 0.0049, 0.4139, 0.2994], ["Y", 0.0717, 0.2353, 0.6192], ["Y", 0.9869, 0.0418, 0.8868], ["O", 0.2849, 0.7949, 0.5774]]}, "run_times": ["r²SCAN and HSE06 on the channel's crystal in our DFT code (4 atoms): 11 s on 16 vCPUs (Intel Xeon).", "melt, quench and vibrations of the glass with PET-MAD, 6 runs (104 atoms): 812 to 2,100 s each on 4 vCPUs (AMD EPYC, Intel Xeon).", "r²SCAN relaxation of the glass in our DFT code, 6 runs (104 atoms): 89 to 534 s each on 16 vCPUs (AMD EPYC).", "levels of the glass in our DFT code, once with HSE06 and twice with dielectric-dependent PBE0, 6 runs (104 atoms): 220 to 393 s each on 16 vCPUs (AMD EPYC).", "melt and quench of the insulator on the channel with PET-MAD, 10 runs (281 atoms): 945 to 1,858 s each on 16 vCPUs (AMD EPYC, Intel Xeon).", "r²SCAN relaxation of the stack in our DFT code, 10 runs (371 atoms): 319 to 731 s each on 16 vCPUs (AMD EPYC, Intel Xeon)."]}